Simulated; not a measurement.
{"formula": "Nd2HgO4", "space_group": "C2/m", "property": "electronic permittivity and Born charges", "method": {"name": "HSE06 perturbation theory, with the ions held, on the structure from r²SCAN", "program": "our DFT code", "known_error": "In our tests of HSE06 on 19 crystals without moments, the electronic permittivity was typically 2% from the measured one, and at worst 35% too low, but no tested crystal had 4f in the core."}, "notes": ["The indices and the reflectance, at normal incidence, hold well below the gap and above the vibrations, and the polarisability is by Clausius and Mossotti's relation. A single permittivity is a mean over directions, and the single index and the reflectance follow from the mean electronic permittivity. The principal indices are listed lowest first, and the birefringence is their spread.", "Tensors have x along a and y in the plane of a and b, and a Born tensor is that of the atom at its site's listed position, with a row for each direction of the field. An element's sites are numbered in the structure's order.", "The structure's stability wasn't tested in HSE06.", "The values leave out spin–orbit coupling.", "The remaining notes are on the crystal's structure and ground state.", "Nd is calculated as trivalent, with its 4f electrons held in the core, so their moment and levels are left out. Its PAW file is pslibrary's, regenerated with an added f projector that was set by agreement with VASP.", "The gap in r²SCAN is usually too narrow, but the 4f levels that are left out, above all Pr's and Tb's, can really lie inside a wide gap, and make the real one narrower still.", "The ground state's values with spin–orbit coupling are our DFT code's without it, plus the changes that VASP finds in r²SCAN, since our DFT code can't add it with our PAW files that hold 4f electrons in the core."], "caution": "Some of these results are doubtful; see the notes after them.", "structure": {"cell": {"a": 13.905, "b": 3.819, "c": 10.279, "beta": 121.03}, "sites": [["Nd", "4i", 0.1198, 0, 0.4588], ["Nd", "4i", 0.3406, 0, 0.2007], ["Hg", "4i", 0.3852, 0, 0.8388], ["O", "4i", 0.0805, 0, 0.6541], ["O", "4i", 0.2706, 0, 0.3883], ["O", "4i", 0.2974, 0, 0.9417], ["O", "4i", 0.4632, 0, 0.7231]], "relaxed_in": "r²SCAN", "starting_structure": "a calculated one from the Materials Project"}, "values": {"electronic_permittivity": 4.09, "refractive_index": 2.02, "principal_refractive_indices": [1.969, 1.987, 2.11], "birefringence": 0.14, "reflectance_below_the_gap": 0.115, "electronic_polarisability_Å3_per_formula_unit": 14.2, "electronic_permittivity_tensor": [[4.3, 0, -0.23], [0, 3.88, 0], [-0.23, 0, 4.1]], "born_charges_e": [{"site": "Nd1", "mean": 3.84, "tensor": [[3.9, 0, -0.28], [0, 3.79, 0], [0.05, 0, 3.82]]}, {"site": "Nd2", "mean": 3.99, "tensor": [[3.95, 0, -0.01], [0, 4.17, 0], [-0.23, 0, 3.86]]}, {"site": "Hg", "mean": 1.57, "tensor": [[2.32, 0, -0.67], [0, 0.8, 0], [-0.72, 0, 1.6]]}, {"site": "O1", "mean": -2.58, "tensor": [[-2.7, 0, 0.02], [0, -2.7, 0], [-0.03, 0, -2.36]]}, {"site": "O2", "mean": -2.6, "tensor": [[-2.53, 0, 0.17], [0, -2.77, 0], [0.12, 0, -2.49]]}, {"site": "O3", "mean": -2.13, "tensor": [[-2.33, 0, 0.5], [0, -1.6, 0], [0.54, 0, -2.45]]}, {"site": "O4", "mean": -2.09, "tensor": [[-2.61, 0, 0.26], [0, -1.69, 0], [0.28, 0, -1.98]]}]}, "ground_state": {"method": "r²SCAN", "program": "our DFT code", "energy_above_hull_meV_per_atom": 0, "magnetic_order_without_4f_moments": "none"}, "notes_on_the_results": {"notes": ["The field's k-mesh was a little too coarse. So HSE06's response is corrected by two thirds of the change that r²SCAN shows from that mesh to a converged one, since HSE06's electronic permittivity changed by about that share in our tests. Uncorrected, the mean electronic permittivity is 4.07."]}, "run_times": {"this_property": ["Our DFT code, HSE06 single point (14 atoms, 20 k-points): 70 s on 16 vCPUs (Intel Xeon).", "Our DFT code, HSE06 DFPT permittivity and Born charges with their ground state (14 atoms, 20 k-points): 20 min on 16 vCPUs (Intel Xeon).", "Our DFT code, r²SCAN DFPT permittivity and Born charges with their ground state, 2 runs (14 atoms): 63 s (20 k-points) and 2.8 min (81 k-points, 160-point k-mesh for the field's response in a reduced basis) on 16 vCPUs.", "Together these used 6.7 vCPU-hours."]}}